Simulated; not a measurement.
{"formula": "Li2SrPbI6", "space_group": "R3", "property": "Bader charges", "method": {"name": "r²SCAN+rVV10, with Bader's analysis of the density", "program": "our DFT code", "known_error": "In our tests on over 100 crystals, our DFT code's and VASP's mean charges of an element differed by 0.01 e in the median, and by about 0.3 e at most, in perchlorates, where our DFT code's match a calculation with all the electrons."}, "notes": ["A Bader charge is not an oxidation state: in a salt it's usually smaller, and in an alloy it also counts how the atoms share the space.", "Our own script averages the atoms' charges, and gives any maximum of the density on a bond between two like atoms of a non-metal or metalloid to those atoms.", "The values leave out spin–orbit coupling.", "The remaining notes are on the crystal's structure and ground state.", "Without spin–orbit coupling, the gap in r²SCAN+rVV10 of a halide of Tl or Pb is typically about 10% too narrow.", "With spin–orbit coupling a gap in r²SCAN+rVV10 is usually too narrow, so it needn't be nearer the real one than the gap without."], "values": {"mean_charges_e": {"Li": 0.91, "Sr": 1.55, "Pb": 1.04, "I": -0.74}, "mean_basin_volumes_Å3": {"Li": 4.3, "Sr": 20.9, "Pb": 27.4, "I": 51.8}}, "structure": {"cell": {"a": 7.817, "c": 21.017}, "sites": [["Li", "3a", 0, 0, 0], ["Li", "3a", 0, 0, 0.4964], ["Sr", "3a", 0, 0, 0.192], ["Pb", "3a", 0, 0, 0.689], ["I", "9b", 0.0012, 0.3746, 0.7541], ["I", "9b", 0.0018, 0.6217, 0.255]], "relaxed_in": "r²SCAN+rVV10", "starting_structure": "a calculated one from the Alexandria database"}, "ground_state": {"method": "r²SCAN+rVV10", "program": "our DFT code", "energy_above_hull_meV_per_atom": 28, "magnetic_order": "none"}, "run_times": {"this_property": ["Our DFT code, r²SCAN+rVV10 single point with Bader charges (10 atoms, 5×5×5 k-mesh): 69 s on 4 vCPUs (Intel Xeon)."]}}